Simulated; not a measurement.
{"formula": "VPd3Cu2", "space_group": "P4/mmm", "property": "orbital make-up of the electronic states", "method": {"name": "r²SCAN, with Löwdin's projections of the states", "program": "our DFT code", "known_error": "In our tests on 61 crystals, our DFT code and VASP agreed within 0.05 eV on a centre and 1 point on a share nine times in ten, but another choice of orbitals often changes a share by 10 to 60% of itself, and typically moves a centre by 0.1 eV, or by 0.3 for an early metal's d and 0.7 for a metal's p."}, "notes": ["Our DFT code projects the states on free atoms' orbitals, made orthogonal by Löwdin's method, and our own script averages over energy, so counts and shares are approximate.", "A shell's centre is the mean energy of the middle 80% of its filled states, over all its element's atoms, and its marks are the means around their 10% and 90% points. Its count includes its share of the bonds, so a formally empty shell has one too.", "Energies are from the Fermi level, and states are counted down to −12 eV, or −17 for V 3d. A shell may have gaps between its marks, so its centre is a mean and needn't be a level. Weight in a distant band can pull a mark far out, and the centre too.", "Densities of states are of both spins, and are converged to about 5%, except beside narrow peaks and in dips. Those at the Fermi level are averaged over about 0.1 eV, so beside a steep edge they take in its tail.", "The rest of the states lies in shells that aren't named, such as most elements' outer s, or in no orbital, as between the atoms. Most metals' empty p shells aren't projected on, so their neighbours' counts and shares take in part of that weight.", "The remaining notes are on the crystal's structure and ground state.", "r²SCAN can give a metal moments that are too large, or that the real one lacks, and can choose the wrong order."], "caution": "The crystal's structure or ground state is in some doubt; see the notes after the results.", "structure": {"cell": {"a": 2.791, "c": 10.522}, "sites": [["V", "1a", 0, 0, 0], ["Pd", "1d", 0.5, 0.5, 0.5], ["Pd", "2h", 0.5, 0.5, 0.1731], ["Cu", "2g", 0, 0, 0.3399]], "relaxed_in": "r²SCAN", "starting_structure": "a calculated one from the Alexandria database"}, "values": {"filled_shells": {"V 3d": {"electrons_per_atom": 3.7, "centre_eV": -1.75, "lower_mark_eV": -4.5, "upper_mark_eV": -0.2}, "Pd 4d": {"electrons_per_atom": 9.4, "centre_eV": -3.1, "lower_mark_eV": -4.9, "upper_mark_eV": -1.0}, "Cu 3d": {"electrons_per_atom": 9.8, "centre_eV": -2.2, "lower_mark_eV": -4.0, "upper_mark_eV": -1.0}}, "states_at_the_fermi_level_per_eV_per_atom": 0.65, "mean_states_per_eV_per_atom_in_ranges_from_the_fermi_level": {"−1.5 to 0 eV": 1.44, "−0.3 to 0 eV": 0.77, "0 to 0.3 eV": 0.53, "0 to 1.5 eV": 0.5}, "shares_at_the_fermi_level_percent": {"V 3d": 38, "Pd 4d": 33, "Cu 3d": 10, "the rest": 19}, "states_at_the_fermi_level_per_eV_per_atom_of_its_element": {"V 3d": 1.49, "Pd 4d": 0.43, "Cu 3d": 0.19}}, "ground_state": {"method": "r²SCAN", "program": "our DFT code", "energy_above_hull_meV_per_atom": 30, "magnetic_order": "antiferromagnetic"}, "notes_on_the_results": {"notes": ["Within 1.5 eV of the Fermi level the density of states, per eV and atom and averaged over about 0.1 eV, is highest (2.51) at the lower end of that range. Within 1.5 eV of the Fermi level it is lowest (0.40) at +0.60 eV.", "The remaining notes are on the crystal's structure and ground state.", "In its magnetic order, a distortion strains the crystal by up to 0.5%, which is averaged out in the structure that is given."]}, "run_times": {"this_property": ["Our DFT code, r²SCAN single point with density of states (12 atoms, 364 k-points, 1,932-point k-mesh for the density of states, spin-polarised): 1.7 min on 16 vCPUs (AMD EPYC)."]}}